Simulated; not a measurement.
{"formula": "CuAlSe2", "space_group": "I-42d", "property": "phonon-limited carrier mobility", "of": {"carriers": "electrons"}, "method": {"name": "Iterated Boltzmann equation with all phonons and electron–phonon matrix elements in PBEsol at the structure given, dipoles and quadrupoles included, on bands that our own script fitted to HSE06's, without spin–orbit coupling", "program": "ABINIT 10.8.3, and our DFT code for HSE06's bands", "known_error": "It leaves out defects, dopants and two-phonon scattering, and in our tests on ten mobilities it gave 0.7 to 3.2 times the measured value, and typically 1.7 times."}, "notes": ["Values without an axis are means over directions.", "The acoustic phonons' share is that of the resistivity's mean over directions, on the coarser mesh of wavevectors.", "The remaining notes are on the crystal's structure and ground state.", "r²SCAN puts Cu's and Ag's filled d levels too high, so such a compound's gap is typically 0.6 to 1.1 eV too narrow, and can close."], "caution": "Some of these results are doubtful; see the notes after them.", "structure": {"cell": {"a": 5.595, "c": 11.046}, "sites": [["Cu", "4a", 0, 0, 0], ["Al", "4b", 0, 0, 0.5], ["Se", "8d", 0.2526, 0.25, 0.125]], "relaxed_in": "r²SCAN", "starting_structure": "a measured one from the Crystallography Open Database"}, "values": {"drift_mobility_300K_cm2_per_V_s": 1200, "drift_mobility_by_axis_300K_cm2_per_V_s": {"a": 1200, "c": 1200}, "weighted_mobility_300K_cm2_per_V_s": 80, "diffusion_coefficient_300K_cm2_per_s": 31, "momentum_relaxation_time_300K_fs": 120, "acoustic_branches_share_of_resistance_to_nearest_5_percent": 5, "conductivity_mass_300K_in_electron_masses": 0.17, "density_of_states_mass_of_all_valleys_300K_in_electron_masses": 0.16, "effective_density_of_states_300K_1e19_per_cm3": 0.16, "modelled_seebeck_coefficient_at_1e18_per_cm3_300K_microvolt_per_K": -220, "modelled_highest_power_factor_300K_microwatt_per_cm_K2": 9.6, "electronic_permittivity": 6.5, "static_permittivity": 8.4, "highest_phonon_energy_meV": 48}, "ground_state": {"method": "r²SCAN", "program": "our DFT code", "energy_above_hull_meV_per_atom": 0, "magnetic_order": "none"}, "notes_on_the_results": {"notes": ["The electrons lie in one valley at Γ.", "The permittivities are PBEsol's, with its gap widened by 1.39 eV, as much as HSE06 widens it between PBEsol's edges. 1/ε∞ − 1/ε₀, together with the polar phonons' energy, sets how strongly those of long wavelength scatter. At shorter wavelengths the scattering keeps more of PBEsol's own screening.", "The Seebeck coefficient and the power factor are from a model with these carriers alone, in which the conductivity is a power of the energy, fitted to the Boltzmann equation's solution. The power factor is the highest within the doping that the model covers, at about 2 × 10¹⁸ per cm³. The model leaves out scattering by dopants, screening by their carriers, and phonon drag. In our tests on 19 samples of seven crystals, within the doping that it covers, it gave 0.3 to 1.4 times the measured Seebeck coefficients, and typically 0.8 times. It gave 1.2 to 6 times four measured power factors. With a third as many wavevectors the power factor is 12% higher.", "With PBEsol's own bands (conductivity mass 0.13 mₑ) and electronic permittivity (8.3), the mobility would be about 2.2 times as high. With a third as many wavevectors for the carriers, the mobility is 10% higher, so a finer mesh would probably lower it further.", "PBEsol's direct gap at the edge is only 0.89 eV, so it mixes the valence and conduction states too much, which tends to make the mobility too high."]}, "run_times": {"this_property": ["ABINIT, PBEsol search for band valleys with its ground state (8 atoms): 11 min on 32 vCPUs (AMD EPYC).", "ABINIT, PBEsol DFPT electron–phonon coupling with its ground state and iterative Boltzmann mobilities (8 atoms, 3×3×3 q-mesh, k-meshes up to 74×74×74 near the band edge): 2.0 h on 60 vCPUs (Intel Xeon)."]}}